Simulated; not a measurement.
{"series": "The (30-32)[1-210] symmetric tilt boundary in hcp crystals", "what_changes": "the crystal", "about": "These values are gathered from the members' own records, and the series may have further members that aren't given here. A pair of members is compared in the methods that have both. The methods disagree on it if two put it in opposite orders, each by more than any stated margin, and it's otherwise too close to tell if one is within that margin. Signs are counted likewise. A percentage is null where the mean size is within the margin. Agreement between methods doesn't show that they're right.", "quantities": [{"quantity": "the boundary's energy, in J/m²", "methods_and_checks": [{"for": ["Co"], "about": "DFT at 0 K in the DFT code, on the lowest form that a search with potentials found, but for any that was set aside. The parted faces keep the boundary's repeat, with no larger reconstruction, and may keep part of the boundary. This sort missed its lab check, of clean boundaries in metals. The median of three of our higher-energy boundaries stood for a polycrystal. The energies were measured hot, and ours are at 0 K. Works of separation are unchecked."}, {"for": ["Hf", "Os", "Re", "Ru", "Ti", "Zr"], "about": "DFT at 0 K in the DFT code, on the lowest form that a search with potentials found, but for any that was set aside. r²SCAN relaxed it, and PBEsol and RPBE are single points, scaled to their own bulk volumes. The parted faces keep the boundary's repeat, with no larger reconstruction, and may keep part of the boundary. This sort missed its lab check, of clean boundaries in metals. The median of three of our higher-energy boundaries stood for a polycrystal. The energies were measured hot, and ours are at 0 K. Works of separation are unchecked."}], "members": [{"member": "Co"}, {"member": "Hf", "note": "The grains are distorted even in their middles (an atom's neighbours lie up to 0.14 Å from their places), so the two boundaries interact. ", "r²SCAN": 0.783, "PBEsol": 0.721, "RPBE": 0.694}, {"member": "Os", "r²SCAN": 2.095, "PBEsol": 2.168, "RPBE": 1.925}, {"member": "Re", "r²SCAN": 1.307, "PBEsol": 1.413, "RPBE": 1.259}, {"member": "Ru", "r²SCAN": 1.683, "PBEsol": 1.774, "RPBE": 1.53}, {"member": "Ti", "note": "In our r²SCAN single points the ω phase lies about 15 meV an atom below hcp, so an ω-like core would be favoured. The grains are distorted even in their middles (an atom's neighbours lie up to 0.15 Å from their places), so the two boundaries interact. ", "r²SCAN": 0.626, "PBEsol": 0.59, "RPBE": 0.585}, {"member": "Zr", "note": "In our r²SCAN single points the ω phase lies about 15 meV an atom below hcp, so an ω-like core would be favoured. Few or none of the search's random starts led straight to this form, so a lower one may well exist. The grains are distorted even in their middles (an atom's neighbours lie up to 0.15 Å from their places), so the two boundaries interact. ", "r²SCAN": 0.546, "PBEsol": 0.466, "RPBE": 0.502}]}, {"quantity": "the work of separation, in J/m²", "methods_and_checks": [{"for": ["Co"], "about": "DFT at 0 K in the DFT code, on the lowest form that a search with potentials found, but for any that was set aside. The parted faces keep the boundary's repeat, with no larger reconstruction, and may keep part of the boundary. This sort missed its lab check, of clean boundaries in metals. The median of three of our higher-energy boundaries stood for a polycrystal. The energies were measured hot, and ours are at 0 K. Works of separation are unchecked."}, {"for": ["Hf", "Os", "Re", "Ru", "Ti", "Zr"], "about": "DFT at 0 K in the DFT code, on the lowest form that a search with potentials found, but for any that was set aside. r²SCAN relaxed it, and PBEsol and RPBE are single points, scaled to their own bulk volumes. The parted faces keep the boundary's repeat, with no larger reconstruction, and may keep part of the boundary. This sort missed its lab check, of clean boundaries in metals. The median of three of our higher-energy boundaries stood for a polycrystal. The energies were measured hot, and ours are at 0 K. Works of separation are unchecked."}], "members": [{"member": "Co"}, {"member": "Hf", "note": "The grains are distorted even in their middles (an atom's neighbours lie up to 0.14 Å from their places), so the two boundaries interact. ", "r²SCAN": 3.37, "PBEsol": 3.44, "RPBE": 2.88}, {"member": "Os", "r²SCAN": 5.7, "PBEsol": 6.0, "RPBE": 4.87}, {"member": "Re", "r²SCAN": 5.68, "PBEsol": 5.91, "RPBE": 4.9}, {"member": "Ru", "r²SCAN": 5.0, "PBEsol": 5.35, "RPBE": 4.18}, {"member": "Ti", "note": "In our r²SCAN single points the ω phase lies about 15 meV an atom below hcp, so an ω-like core would be favoured. The grains are distorted even in their middles (an atom's neighbours lie up to 0.15 Å from their places), so the two boundaries interact. ", "r²SCAN": 3.5, "PBEsol": 3.9, "RPBE": 3.17}, {"member": "Zr", "note": "In our r²SCAN single points the ω phase lies about 15 meV an atom below hcp, so an ω-like core would be favoured. Few or none of the search's random starts led straight to this form, so a lower one may well exist. The grains are distorted even in their middles (an atom's neighbours lie up to 0.15 Å from their places), so the two boundaries interact. ", "r²SCAN": 2.94, "PBEsol": 3.16, "RPBE": 2.56}]}, {"quantity": "the excess volume, in Å³/Å²", "methods_and_checks": [{"for": ["Co"], "about": "DFT at 0 K in the DFT code, on the lowest form that a search with potentials found, but for any that was set aside. The parted faces keep the boundary's repeat, with no larger reconstruction, and may keep part of the boundary. This sort missed its lab check, of clean boundaries in metals. The median of three of our higher-energy boundaries stood for a polycrystal. The energies were measured hot, and ours are at 0 K. Works of separation are unchecked."}, {"for": ["Hf", "Os", "Re", "Ru", "Ti", "Zr"], "about": "DFT at 0 K in the DFT code, on the lowest form that a search with potentials found, but for any that was set aside. r²SCAN relaxed it, and PBEsol and RPBE are single points, scaled to their own bulk volumes. The parted faces keep the boundary's repeat, with no larger reconstruction, and may keep part of the boundary. This sort missed its lab check, of clean boundaries in metals. The median of three of our higher-energy boundaries stood for a polycrystal. The energies were measured hot, and ours are at 0 K. Works of separation are unchecked."}], "members": [{"member": "Co"}, {"member": "Hf", "note": "The grains are distorted even in their middles (an atom's neighbours lie up to 0.14 Å from their places), so the two boundaries interact. ", "r²SCAN": 0.29}, {"member": "Os", "r²SCAN": 0.22}, {"member": "Re", "r²SCAN": 0.15}, {"member": "Ru", "r²SCAN": 0.21}, {"member": "Ti", "note": "In our r²SCAN single points the ω phase lies about 15 meV an atom below hcp, so an ω-like core would be favoured. The grains are distorted even in their middles (an atom's neighbours lie up to 0.15 Å from their places), so the two boundaries interact. ", "r²SCAN": -0.02}, {"member": "Zr", "note": "In our r²SCAN single points the ω phase lies about 15 meV an atom below hcp, so an ω-like core would be favoured. Few or none of the search's random starts led straight to this form, so a lower one may well exist. The grains are distorted even in their middles (an atom's neighbours lie up to 0.15 Å from their places), so the two boundaries interact. ", "r²SCAN": -0.01}]}]}